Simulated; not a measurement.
{"formula": "C13H16N2O4", "space_group": "P-1", "property": "spin–orbit splittings at the band edges", "method": {"name": "r²SCAN with spin–orbit coupling", "program": "dft", "known_error": "In our tests on 11 semiconductors with no atom heavier than tellurium, r²SCAN's split-off energies were typically 5% under the measured ones (in Carrier and Wei, arXiv:cond-mat/0403409), while its gaps are usually too narrow, and its spin splittings have had only one test against measurement (Sakano et al., arXiv:1205.3005)."}, "notes": ["The bands, and so the gap, were made self-consistent with spin–orbit coupling, with no atom moved.", "The crystal has an inversion, which with time reversal keeps every level twofold, so no band's spins are split.", "Coordinates of k are in the reciprocal axes of the conventional cell."], "caution": "The crystal's structure or ground state is in some doubt; see the notes after the results.", "values": {"r²SCAN_gap_without_the_coupling_eV": 1.99, "r²SCAN_gap_with_the_coupling_eV": 1.99, "valence_top_at": "near k = (0, 0.5, 0.33)", "conduction_bottom_at": "near k = (−0.1, 0.35, 0.4)", "valence_spin_splitting_meV": 0, "valence_spin_splitting_coefficient_α_eV_Å": 0, "conduction_spin_splitting_meV": 0, "conduction_spin_splitting_coefficient_α_eV_Å": 0}, "structure": {"cell": {"a": 5.623, "b": 7.129, "c": 16.394, "alpha": 80.56, "beta": 91.27, "gamma": 74.48}, "sites": [["C", "2i", 0.0102, 0.3086, 0.4079], ["C", "2i", 0.027, 0.4213, 0.2653], ["C", "2i", 0.0425, 0.8908, 0.8909], ["C", "2i", 0.0932, 0.8895, 0.2686], ["C", "2i", 0.0909, 0.5385, 0.1125], ["C", "2i", 0.1421, 0.9799, 0.7487], ["C", "2i", 0.1677, 0.329, 0.9024], ["C", "2i", 0.1823, 0.1726, 0.4776], ["C", "2i", 0.1893, 0.9759, 0.1277], ["C", "2i", 0.1822, 0.4161, 0.1938], ["C", "2i", 0.207, 0.87, 0.828], ["C", "2i", 0.2617, 0.8656, 0.207], ["C", "2i", 0.3872, 0.6687, 0.3712], ["H", "2i", 0.055, 0.5396, 0.5805], ["H", "2i", 0.0982, 0.802, 0.9521], ["H", "2i", 0.0906, 0.168, 0.5356], ["H", "2i", 0.152, 0.7424, 0.6045], ["H", "2i", 0.2027, 0.2275, 0.8583], ["H", "2i", 0.1927, 0.249, 0.9659], ["H", "2i", 0.2719, 0.9623, 0.7009], ["H", "2i", 0.242, 0.0232, 0.4638], ["H", "2i", 0.3017, 0.415, 0.8927], ["H", "2i", 0.3187, 0.9561, 0.0796], ["H", "2i", 0.3464, 0.2236, 0.4859], ["H", "2i", 0.3879, 0.6121, 0.4372], ["H", "2i", 0.4442, 0.7628, 0.2201], ["H", "2i", 0.4362, 0.5461, 0.3372], ["H", "2i", 0.4936, 0.6528, 0.9057], ["H", "2i", 0.5214, 0.7549, 0.3608], ["O", "2i", 0.1417, 0.7903, 0.3477], ["O", "2i", 0.1504, 0.31, 0.3355], ["O", "2i", 0.1893, 0.4852, 0.7373], ["O", "2i", 0.233, 0.5327, 0.0555], ["N", "2i", 0.4054, 0.292, 0.2098], ["N", "2i", 0.4399, 0.7346, 0.8472]], "relaxed_in": "r²SCAN+rVV10", "starting_structure": "a measured one from the Crystallography Open Database"}, "ground_state": {"method": "r²SCAN+rVV10", "program": "dft", "energy_above_hull_meV_per_atom": 232, "magnetic_order": "none"}, "notes_on_the_results": {"notes": ["Without the coupling, neither edge is a threefold level that lies clear of the other bands, so no split-off energy is given.", "The remaining notes are on the crystal's structure and ground state.", "Its volume ends 9% smaller than in the measured structure from which it began. The calculation leaves out thermal and zero-point expansion.", "In our tests on crystals of molecules, so narrow a gap in r²SCAN+rVV10 was typically 25 to 40% narrower than HSE06's, which may itself be too narrow."]}, "run_times": {"this_property": ["r²SCAN single point, 2 runs (70 atoms): 12 s (18 k-points) and 24 s (64 k-points) on 16 vCPUs (Intel Xeon).", "r²SCAN single point with band energies, 2 runs (70 atoms, 18 k-points): 12 s (bands at 37 k-points) and 16 s (bands at 66 k-points) on 16 vCPUs (Intel Xeon).", "r²SCAN+SOC single point with band energies (70 atoms, 18 k-points, with a search for the band edges over many further k-points): 40 s on 16 vCPUs (Intel Xeon).", "Together these used 28 vCPU-minutes."]}}